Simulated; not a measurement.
{"formula": "PbGdAgSe3", "space_group": "P2_1/m", "property": "Bader charges", "method": {"name": "r²SCAN+rVV10, with Bader's analysis of the density", "program": "our DFT code", "known_error": "In our tests on over 100 crystals, our DFT code's and VASP's mean charges of an element differed by 0.01 e in the median, and by about 0.3 e at most, in perchlorates, where our DFT code's match a calculation with all the electrons."}, "notes": ["Sites are numbered by element in the order of the structure's list, and are given only where an element's atoms differ by 0.05 e or more.", "A Bader charge is not an oxidation state: in a salt it's usually smaller, and in an alloy it also counts how the atoms share the space.", "Our own script averages the atoms' charges, and gives any maximum of the density on a bond between two like atoms of a non-metal or metalloid to those atoms.", "The values leave out spin–orbit coupling.", "The remaining notes are on the crystal's structure and ground state.", "The gap in r²SCAN+rVV10 is typically 20 to 30% too narrow, by our tests.", "With spin–orbit coupling a gap in r²SCAN+rVV10 is usually too narrow, so it needn't be nearer the real one than the gap without.", "r²SCAN+rVV10 can choose the wrong magnetic order, or give one to a crystal that really has none."], "structure": {"cell": {"a": 7.782, "b": 4.147, "c": 9.956, "beta": 105.32}, "sites": [["Ag", "2e", 0.0899, 0.25, 0.0876], ["Pb", "2e", 0.2624, 0.25, 0.7987], ["Gd", "2e", 0.6987, 0.25, 0.6588], ["Se", "2e", 0.0466, 0.25, 0.3403], ["Se", "2e", 0.5684, 0.25, 0.36], ["Se", "2e", 0.7087, 0.25, 0.9569]], "relaxed_in": "r²SCAN+rVV10", "starting_structure": "a calculated one from the Open Quantum Materials Database"}, "values": {"mean_charges_e": {"Ag": 0.17, "Pb": 1.04, "Gd": 1.83, "Se": -1.01}, "charges_of_unlike_sites_e": {"Se1": -1.01, "Se2": -1.17, "Se3": -0.86}, "mean_basin_volumes_Å3": {"Ag": 19.1, "Pb": 25.1, "Gd": 17.2, "Se": 31.2}}, "ground_state": {"method": "r²SCAN+rVV10", "program": "our DFT code", "energy_above_hull_meV_per_atom": 34, "magnetic_order": "antiferromagnetic"}, "run_times": {"this_property": ["Our DFT code, r²SCAN+rVV10 single point with Bader charges (12 atoms, 120 k-points, spin-polarised): 1.7 min on 16 vCPUs (Intel Xeon)."]}}